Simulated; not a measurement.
{"material": "amorphous La₄₇Hf₃₀Al₂₃ oxide", "family": "amorphous high-κ oxides", "design": {"base": "La", "second": "Hf", "second_percent": 30, "third": "Al", "third_percent": 23, "fourth": null, "fourth_percent": 0, "nitrogen": 0}, "nominal_atomic_percent": {"Al": 8.68, "Hf": 11.32, "La": 17.74, "O": 62.26}, "method": "One cell of this glass, which learned potentials quenched from the melt and DFT then relaxed. One cell's values scatter about the glass's. Springs kept the hot anions from pairing. So fast a quench leaves more disorder than a real glass has, and the composition may really crystallise or unmix. VASP then calculated the cells in r²SCAN+rVV10 at one k-point, without spin. A cell counts as relaxed if no force is over 0.15 eV/Å. A learned potential proposes how the ions follow a strain or a field, and directions in which it slides are pinned. That can leave one cell's modulus a fifth too high. The moduli are Voigt's averages, an upper bound. Neighbours are counted within 1.32 times the cation's usual distance to its three nearest anions, and their means are over the cations. The mean bond length averages each kind of bond's median. The formation energy is from the elements' crystals and molecules, whose runs had their own cutoff and k-meshes, with no correction. The electrons' responses are plain r²SCAN's. The spectrum is of independent electrons on a finer mesh, with the empty bands raised by HSE06's shift. Tauc's line is fitted where α is 30,000 to 200,000 per cm, and no gap is given where it ends well below the cells' lowest transitions. The index is at 633 nm, from ε∞ in a finite field, with that spectrum's dispersion.", "check_against_measurements": {"summary": "Against measurements on dense films and bulk glasses of oxides and oxynitrides, this method's mean error, and its root-mean-square error in a change, were: density 1% low and 5% (45 cases); Young's modulus 18% low and 21% (29 cases); index 1% high and 3% (34 cases); dielectric constant κ 3% low and 37% (76 cases); Tauc gap 13% low and 23% (31 cases, and 1 with no value). Over amorphous materials of all sorts, they were 1% high and 2% for 50 bond lengths, and 1% high and 13% for 53 coordination numbers. No formation energy or thermal conductivity was compared.", "properties": {"density": {"bar": "met", "least_change_taken_as_resolved": "12%"}, "Young's modulus": {"bar": "missed, with an error in a change of 21% (23% among films), against a bar of 11% and 64% for predicting no change", "least_change_taken_as_resolved": "26%"}, "refractive index": {"bar": "missed, with an error in a change of 4.1% among films, against a bar of 3.5% and 19% for predicting no change", "least_change_taken_as_resolved": "7%"}, "dielectric constant κ": {"bar": "missed, with an error in a change of 37% (45% among films), against a bar of 15% and 90% for predicting no change", "least_change_taken_as_resolved": "57%"}, "Tauc gap": {"bar": "missed, with an error in a change of 23%, against a bar of 9% and 39% for predicting no change", "least_change_taken_as_resolved": "26%"}, "mean bond length": {"bar": "missed, with an error in a change of 2.7% among films, against a bar of 2% and 22% for predicting no change", "least_change_taken_as_resolved": "4%"}, "mean coordination number": {"bar": "missed, with an error in a change of 13% (15% among films), against a bar of 10% and 69% for predicting no change", "least_change_taken_as_resolved": "17%"}}}, "known_limit": "In the comparison with measurements, five of nine films with much La or Zr had a calculated κ of 1.6 to 1.8 times the measured one, though two of LaLuO₃ had a third too little. So a rise in κ that comes from adding either may not be real.", "atoms_in_the_cell": {"Al": 9, "Hf": 11, "La": 17, "O": 61}, "density_g_per_cm3": 6.478, "youngs_modulus_gpa": 95.03, "mean_coordination": 6.027, "mean_bond_length_angstrom": 2.266, "formation_energy_ev_per_atom": -3.633, "static_dielectric_constant": 19.096, "refractive_index": 1.973, "tauc_gap_ev": 5.584, "bulk_modulus_gpa": 96.325, "shear_modulus_gpa": 35.577, "electronic_dielectric_constant": 3.791, "hse06_gap_between_levels_at_gamma_ev": 5.212, "failures": [], "structure_from_the_learned_potential": {"cubic_cell_side_angstrom": 11.262, "positions_angstrom": {"Al": [[3.997, 2.354, 5.191], [10.715, 8.982, 5.371], [6.068, 5.993, 11.143], [3.401, 10.641, 5.473], [1.561, 8.685, 7.53], [9.75, 2.877, 7.595], [8.441, 7.428, 0.714], [4.256, 7.516, 7.506], [8.263, 0.312, 8.291]], "Hf": [[6.576, 9.628, 6.478], [8.858, 5.163, 9.652], [9.079, 2.91, 2.043], [1.089, 3.769, 8.441], [9.369, 0.497, 5.036], [4.343, 9.663, 2.151], [3.515, 6.736, 0.936], [9.736, 6.254, 3.49], [10.273, 9.34, 2.203], [3.889, 5.137, 5.966], [3.515, 1.043, 0.256]], "La": [[9.637, 8.874, 9.367], [0.574, 3.518, 4.23], [5.923, 9.555, 10.145], [10.081, 6.002, 6.673], [6.926, 0.451, 2.893], [7.045, 2.314, 10.887], [4.418, 1.038, 8.127], [2.101, 9.499, 10.584], [4.11, 4.376, 9.177], [7.095, 3.546, 5.448], [6.191, 7.141, 3.641], [0.77, 0.588, 7.201], [4.576, 3.767, 2.499], [1.396, 0.398, 2.953], [1.832, 7.53, 4.012], [0.451, 5.406, 0.454], [10.764, 1.222, 11.038]], "O": [[0.483, 7.922, 6.382], [4.02, 10.84, 9.85], [8.947, 1.417, 7.014], [4.915, 10.78, 6.297], [9.297, 10.676, 3.347], [0.17, 10.437, 1.145], [4.455, 6.168, 10.462], [5.409, 8.735, 8.038], [9.571, 6.421, 11.11], [6.994, 7.464, 10.998], [6.576, 7.943, 5.632], [8.867, 6.841, 8.48], [7.875, 9.852, 8.024], [1.945, 4.23, 10.168], [11.041, 2.083, 2.152], [10.974, 3.665, 6.565], [5.43, 5.79, 1.515], [3.01, 3.734, 4.593], [1.757, 7.311, 0.155], [9.08, 9.043, 0.569], [5.441, 5.007, 4.561], [8.191, 6.954, 2.358], [9.272, 3.508, 11.155], [7.47, 11.077, 5.333], [4.757, 3.141, 6.634], [1.738, 0.796, 10.624], [2.38, 4.813, 7.304], [3.241, 10.027, 3.874], [0.036, 1.267, 5.004], [8.631, 2.199, 4.004], [2.809, 7.913, 8.422], [0.544, 9.511, 8.739], [2.782, 10.651, 1.336], [6.86, 4.712, 10.254], [10.823, 5.038, 9.035], [3.831, 7.714, 2.721], [4.304, 8.659, 0.351], [10.229, 10.358, 6.286], [6.979, 3.141, 1.886], [10.241, 4.579, 2.45], [0.407, 9.465, 3.934], [2.863, 1.057, 5.383], [6.712, 0.88, 8.9], [3.035, 2.046, 1.914], [5.332, 0.096, 1.057], [8.482, 4.034, 7.874], [4.647, 2.38, 10.415], [9.572, 7.793, 4.847], [10.913, 2.245, 8.76], [2.505, 5.309, 1.921], [2.32, 2.14, 8.052], [9.413, 0.001, 9.564], [5.391, 2.118, 4.149], [6.138, 9.498, 2.964], [8.544, 1.162, 1.102], [4.929, 5.861, 7.553], [10.996, 7.416, 2.304], [0.27, 5.767, 4.562], [3.524, 7.139, 5.78], [2.231, 10.041, 6.624], [8.608, 5.189, 4.867]]}}, "structure_relaxed_by_dft": {"cubic_cell_side_angstrom": 11.243, "positions_angstrom": {"Al": [[3.997, 2.354, 5.206], [10.684, 8.982, 5.35], [6.047, 5.95, 11.108], [3.383, 10.612, 5.455], [1.543, 8.683, 7.527], [9.753, 2.889, 7.57], [8.405, 7.415, 0.698], [4.233, 7.513, 7.516], [8.225, 0.322, 8.225]], "Hf": [[6.563, 9.583, 6.459], [8.839, 5.175, 9.622], [9.05, 2.921, 2.024], [1.105, 3.769, 8.433], [9.359, 0.522, 5.013], [4.339, 9.624, 2.16], [3.511, 6.695, 0.941], [9.723, 6.25, 3.468], [10.23, 9.339, 2.177], [3.9, 5.155, 5.962], [3.525, 1.03, 0.268]], "La": [[9.602, 8.894, 9.367], [0.607, 3.533, 4.178], [5.922, 9.53, 10.151], [10.062, 6.001, 6.639], [6.907, 0.452, 2.913], [7.06, 2.265, 10.836], [4.382, 0.959, 8.081], [2.099, 9.469, 10.574], [4.124, 4.313, 9.138], [7.101, 3.542, 5.477], [6.194, 7.113, 3.64], [0.763, 0.616, 7.161], [4.59, 3.735, 2.503], [1.386, 0.387, 2.917], [1.816, 7.522, 3.983], [0.446, 5.389, 0.45], [10.751, 1.234, 11.013]], "O": [[0.479, 7.926, 6.36], [4.016, 10.826, 9.875], [8.928, 1.445, 6.977], [4.915, 10.737, 6.236], [9.261, 10.663, 3.337], [0.164, 10.401, 1.096], [4.43, 6.111, 10.442], [5.368, 8.761, 8.037], [9.56, 6.445, 11.068], [6.968, 7.425, 10.949], [6.549, 7.875, 5.656], [8.876, 6.852, 8.449], [7.859, 9.834, 8.003], [1.951, 4.221, 10.168], [11.018, 2.086, 2.124], [10.984, 3.661, 6.543], [5.423, 5.764, 1.508], [3.024, 3.737, 4.605], [1.752, 7.309, 0.19], [8.995, 9.048, 0.572], [5.446, 5.0, 4.557], [8.166, 6.918, 2.332], [9.271, 3.512, 11.138], [7.475, 11.054, 5.349], [4.764, 3.135, 6.653], [1.742, 0.819, 10.638], [2.399, 4.804, 7.303], [3.209, 9.997, 3.861], [0.049, 1.276, 4.958], [8.614, 2.219, 3.999], [2.784, 7.909, 8.436], [0.522, 9.512, 8.737], [2.784, 10.606, 1.328], [6.859, 4.676, 10.227], [10.796, 5.002, 9.031], [3.831, 7.678, 2.729], [4.316, 8.605, 0.364], [10.221, 10.365, 6.27], [6.952, 3.114, 1.865], [10.232, 4.577, 2.427], [0.388, 9.462, 3.907], [2.862, 1.056, 5.412], [6.667, 0.904, 8.813], [3.047, 2.007, 1.96], [5.339, 0.064, 1.068], [8.481, 4.047, 7.839], [4.669, 2.39, 10.476], [9.545, 7.789, 4.825], [10.908, 2.234, 8.729], [2.473, 5.297, 1.958], [2.353, 2.145, 8.073], [9.312, 0.06, 9.564], [5.397, 2.101, 4.166], [6.122, 9.469, 3.006], [8.535, 1.159, 1.114], [4.934, 5.865, 7.549], [10.96, 7.42, 2.282], [0.272, 5.768, 4.533], [3.506, 7.145, 5.784], [2.243, 10.048, 6.656], [8.597, 5.185, 4.845]]}}, "run_times": ["melt and quench on the learned potential PET-MAD-S 1.6 (with VASP's single points, to correct its pressure), 6 runs (98 to 101 atoms): 4,221 to 10,005 s each on 4 vCPUs (AMD EPYC, Intel Xeon).", "r²SCAN+rVV10 relaxation in VASP, 6 runs (98 to 101 atoms): 419 to 1,630 s each on 16 vCPUs (AMD EPYC, Intel Xeon).", "r²SCAN response to a field in VASP, 4 runs (98 to 101 atoms): 1,886 to 6,066 s each on 16 vCPUs (AMD EPYC, Intel Xeon).", "r²SCAN+rVV10 force constants in VASP, 4 runs (98 to 101 atoms): 1,021 to 2,102 s each on 16 vCPUs (AMD EPYC, Intel Xeon).", "r²SCAN+rVV10 elastic constants in VASP, 6 runs (98 to 101 atoms): 1,782 to 4,962 s each on 16 vCPUs (AMD EPYC, Intel Xeon).", "HSE06 levels in VASP, 4 runs (98 to 101 atoms): 327 to 574 s each on 16 vCPUs (AMD EPYC, Intel Xeon).", "r²SCAN optical spectrum in VASP, 4 runs (98 to 101 atoms): 981 to 1,222 s each on 16 vCPUs (AMD EPYC)."]}